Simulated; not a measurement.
{"formula": "Th2H2TeS2", "space_group": "R-3m", "property": "orbital make-up of the electronic states", "method": {"name": "r²SCAN+rVV10, with Löwdin's projections of the states", "program": "our DFT code", "known_error": "In our tests on 61 crystals, our DFT code and VASP agreed within 0.05 eV on a centre and 1 point on a share nine times in ten, but another choice of orbitals often changes a share by 10 to 60% of itself, and typically moves a centre by 0.1 eV, or by 0.3 for an early metal's d and 0.7 for a metal's p."}, "notes": ["Our DFT code projects the states on free atoms' orbitals, made orthogonal by Löwdin's method, and our own script averages over energy, so counts and shares are approximate.", "A shell's centre is the mean energy of the middle 80% of its filled states, over all its element's atoms, and its marks are the means around their 10% and 90% points. Its count includes its share of the bonds, so a formally empty shell has one too.", "Energies are from the valence-band top, and states are counted down to −12 eV, or −17 for Th 6d, Te 5s, Te 5p and S 3p. A shell may have gaps between its marks, so its centre is a mean and needn't be a level. Weight in a distant band can pull a mark far out, and the centre too.", "The shares of the highest filled and the lowest empty state are means over any states that are degenerate with them. Those within 0.3 eV can differ, since a flatter band nearby can outweigh that state.", "In reality the 5f states of Th are much changed by spin–orbit coupling and by correlation, which are left out, so their figures are only a rough guide.", "The rest of the states lies in shells that aren't named, such as most elements' outer s, or in no orbital, as between the atoms. Most metals' empty p shells aren't projected on, so their neighbours' counts and shares take in part of that weight.", "The d shell of Th is wide enough to take in part of the neighbours' states, so its weight in the filled states can be too high.", "The f shell of Th is empty in the free atom, so its count is mixed in from other states, and its weight in the filled states depends much on the projection.", "r²SCAN puts the empty f levels of Th too low, so their share of the lowest empty states can be too high.", "These states are calculated without spin–orbit coupling, which would split Te 5p, Th 5f and Th 6d.", "The remaining notes are on the crystal's structure and ground state.", "The gap in r²SCAN+rVV10 is typically 20 to 30% too narrow, by our tests.", "With spin–orbit coupling a gap in r²SCAN+rVV10 is usually too narrow, so it needn't be nearer the real one than the gap without."], "structure": {"cell": {"a": 4.079, "c": 31.598}, "sites": [["Th", "6c", 0, 0, 0.2595], ["H", "6c", 0, 0, 0.3995], ["Te", "3a", 0, 0, 0], ["S", "6c", 0, 0, 0.1202]], "relaxed_in": "r²SCAN+rVV10", "starting_structure": "a calculated one from the Alexandria database"}, "values": {"filled_shells": {"Th 6d": {"electrons_per_atom": 2.4, "centre_eV": null, "lower_mark_eV": null, "upper_mark_eV": -0.8}, "Th 5f": {"electrons_per_atom": 0.6, "centre_eV": -0.99, "lower_mark_eV": -3.9, "upper_mark_eV": -0.2}, "H 1s": {"electrons_per_atom": 1.1, "centre_eV": -2.55, "lower_mark_eV": -4.0, "upper_mark_eV": -0.6}, "Te 5s": {"electrons_per_atom": 1.6, "centre_eV": -9.88, "lower_mark_eV": -10.2, "upper_mark_eV": -9.2}, "Te 5p": {"electrons_per_atom": 4.4, "centre_eV": -1.42, "lower_mark_eV": -3.5, "upper_mark_eV": -0.2}, "S 3p": {"electrons_per_atom": 4.5, "centre_eV": -1.32, "lower_mark_eV": -2.8, "upper_mark_eV": -0.3}}, "shares_within_0.3_eV_of_the_valence_band_top_percent": {"S 3p": 40, "Te 5p": 33, "Th 5f": 12, "Th 6d": 7, "H 1s": 6, "the rest": 2}, "shares_within_0.3_eV_of_the_conduction_band_bottom_percent": {"Th 5f": 46, "Th 6d": 41, "S 3p": 3, "Te 5s": 1, "Te 5p": 1, "H 1s": 1, "the rest": 7}, "shares_of_the_highest_filled_state_percent": {"S 3p": 50, "Te 5p": 29, "Th 5f": 12, "H 1s": 6, "Th 6d": 1, "the rest": 3}, "shares_of_the_lowest_empty_state_percent": {"Th 6d": 66, "Th 5f": 28, "S 3p": 3, "the rest": 3}}, "ground_state": {"method": "r²SCAN+rVV10", "program": "our DFT code", "energy_above_hull_meV_per_atom": 47, "magnetic_order": "none"}, "notes_on_the_results": {"notes": ["Part of Th 6d lies far down, among the s bands, which pull its lower mark down to −9.1 eV, and can pull its centre too, which comes out at −2.68 eV, so neither is given as a value."]}, "run_times": {"this_property": ["Our DFT code, r²SCAN+rVV10 single point with density of states (7 atoms, 7×7×7 k-mesh, 16×16×16 k-mesh for the density of states): 16 s on 16 vCPUs (Intel Xeon)."]}}